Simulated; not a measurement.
{"series": "on several surfaces: first SiH₃Me binds at X–H and loses H as H₂; and in this step H₂O replaces the grafted group's H with OH, releasing H₂", "what_changes": "the surface", "about": "These values are gathered from the members' own records, and the series may have further members that aren't given here. A pair of members is compared in the methods that have both. The methods disagree on it if two put it in opposite orders, each by more than any stated margin, and it's otherwise too close to tell if one is within that margin. Signs are counted likewise. A percentage is null where the mean size is within the margin. Agreement between methods doesn't show that they're right.", "quantities": [{"quantity": "the barrier from the lowest earlier minimum on the surface to the saddle, in eV", "methods_and_checks": ["Plane-wave PAW DFT on slabs in VASP 6.6.1, with no zero-point terms. A learned potential proposed the structures, r²SCAN+rVV10 converged them, and any other method is a single point on those. This sort of step missed our check against measurements. Against 4 measured apparent activation energies, of silanes with silica's OH and of water with Al–CH₃, with zero-point terms added, r²SCAN+rVV10 was off by 0.27 eV on average (31% of their mean size), and too low in 2. On the same structures the error was 0.26 eV (30%) in HSE06-D3(BJ), 0.28 eV (33%) in rev-vdW-DF2, 0.48 eV (56%) in RPBE. Of 5 differences over 0.3 eV between those cases, r²SCAN+rVV10 had the right sign in 3, and was off by 0.45 eV (55%) on average. One reference was measured in supercritical CO₂, and one is our slope through two measured rates. No barrier of a metal precursor, or on a nitride, was checked. As a rough test of energies, one molecule's ligand exchanges in r²SCAN+rVV10 released this share of a whole cycle's measured heat, which includes the film's condensation: 72% for Al₂O₃. These checks, and any counts of repeated searches, are from calculations in our DFT code, another code. On our DFT code's structures for 81 cases, VASP's barriers and energies differed from that code's by a mean 0.016 eV in r²SCAN+rVV10 (1.4% of their mean size), by 0.009 eV or less in HSE06-D3(BJ) and RPBE (under 1%), and by 0.031 eV in rev-vdW-DF2 (3%). In the 38 quickest of 64 cases that were repeated whole, r²SCAN+rVV10's values differed by a median 0.013 eV (1%). But three of those searches ended with another path or site, and had values up to fourfold, or 1.5 eV, apart. RPBE has no dispersion term, so can put a state that dispersion binds, as it does a large adsorbed molecule, far too high. The methods' agreement is therefore also counted without it. A value “on a cluster” is a hybrid's on the slab, corrected to the named method on a cluster that is cut from it, and so isn't independent of that hybrid's."], "members": [{"member": "amorphous SiO₂ with 4.1 OH per nm²", "note": "It lies at whichever site of one amorphous patch its own search chose, so a difference from another member can be that of their sites.", "r²SCAN+rVV10": 1.2, "CCSD(T) on a cluster": 1.51, "HSE06-D3(BJ)": 1.32, "rev-vdW-DF2": 1.23, "RPBE": 1.43, "ωB97M-V on a cluster": 1.45}, {"member": "α-cristobalite SiO₂(101) with 4.9 single silanols per nm²", "r²SCAN+rVV10": 1.25, "CCSD(T) on a cluster": 1.6, "HSE06-D3(BJ)": 1.35, "rev-vdW-DF2": 1.27, "RPBE": 1.44, "ωB97M-V on a cluster": 1.52}], "agreement": {"margin": 0.03, "all methods but CCSD(T) on a cluster and RPBE and ωB97M-V on a cluster": {"on_each_member's_sign": {"agree": 2, "disagree": 0}, "on_each_pair's_order": {"agree": 0, "disagree": 0, "too_close_to_tell": 1}}, "all methods": {"on_each_member's_sign": {"agree": 2, "disagree": 0}, "on_each_pair's_order": {"agree": 0, "disagree": 0, "too_close_to_tell": 1}}, "HSE06-D3(BJ) against r²SCAN+rVV10": {"on_each_member's_sign": {"agree": 2, "disagree": 0}, "on_each_pair's_order": {"agree": 0, "disagree": 0, "too_close_to_tell": 1}, "mean_difference": 0.11, "mean_absolute_difference_as_percent_of_the_mean_size": 9.0, "mean_absolute_difference_in_changes_between_members_as_percent_of_their_mean_size": 40.0}, "rev-vdW-DF2 against r²SCAN+rVV10": {"on_each_member's_sign": {"agree": 2, "disagree": 0}, "on_each_pair's_order": {"agree": 1, "disagree": 0}, "mean_difference": 0.025, "mean_absolute_difference_as_percent_of_the_mean_size": 2.0, "mean_absolute_difference_in_changes_between_members_as_percent_of_their_mean_size": 20.0}, "CCSD(T) on a cluster against r²SCAN+rVV10": {"on_each_member's_sign": {"agree": 2, "disagree": 0}, "on_each_pair's_order": {"agree": 1, "disagree": 0}, "mean_difference": 0.33, "mean_absolute_difference_as_percent_of_the_mean_size": 26.9, "mean_absolute_difference_in_changes_between_members_as_percent_of_their_mean_size": 80.0}, "RPBE against r²SCAN+rVV10": {"on_each_member's_sign": {"agree": 2, "disagree": 0}, "on_each_pair's_order": {"agree": 0, "disagree": 0, "too_close_to_tell": 1}, "mean_difference": 0.21, "mean_absolute_difference_as_percent_of_the_mean_size": 17.1, "mean_absolute_difference_in_changes_between_members_as_percent_of_their_mean_size": 80.0}, "ωB97M-V on a cluster against r²SCAN+rVV10": {"on_each_member's_sign": {"agree": 2, "disagree": 0}, "on_each_pair's_order": {"agree": 1, "disagree": 0}, "mean_difference": 0.26, "mean_absolute_difference_as_percent_of_the_mean_size": 21.2, "mean_absolute_difference_in_changes_between_members_as_percent_of_their_mean_size": 40.0}}}, {"quantity": "the largest rise on the whole way from the reactants to the products, any desorption included, in eV", "methods_and_checks": ["Plane-wave PAW DFT on slabs in VASP 6.6.1, with no zero-point terms. A learned potential proposed the structures, r²SCAN+rVV10 converged them, and any other method is a single point on those. This sort of step missed our check against measurements. Against 4 measured apparent activation energies, of silanes with silica's OH and of water with Al–CH₃, with zero-point terms added, r²SCAN+rVV10 was off by 0.27 eV on average (31% of their mean size), and too low in 2. On the same structures the error was 0.26 eV (30%) in HSE06-D3(BJ), 0.28 eV (33%) in rev-vdW-DF2, 0.48 eV (56%) in RPBE. Of 5 differences over 0.3 eV between those cases, r²SCAN+rVV10 had the right sign in 3, and was off by 0.45 eV (55%) on average. One reference was measured in supercritical CO₂, and one is our slope through two measured rates. No barrier of a metal precursor, or on a nitride, was checked. As a rough test of energies, one molecule's ligand exchanges in r²SCAN+rVV10 released this share of a whole cycle's measured heat, which includes the film's condensation: 72% for Al₂O₃. These checks, and any counts of repeated searches, are from calculations in our DFT code, another code. On our DFT code's structures for 81 cases, VASP's barriers and energies differed from that code's by a mean 0.016 eV in r²SCAN+rVV10 (1.4% of their mean size), by 0.009 eV or less in HSE06-D3(BJ) and RPBE (under 1%), and by 0.031 eV in rev-vdW-DF2 (3%). In the 38 quickest of 64 cases that were repeated whole, r²SCAN+rVV10's values differed by a median 0.013 eV (1%). But three of those searches ended with another path or site, and had values up to fourfold, or 1.5 eV, apart. RPBE has no dispersion term, so can put a state that dispersion binds, as it does a large adsorbed molecule, far too high. The methods' agreement is therefore also counted without it. A value “on a cluster” is a hybrid's on the slab, corrected to the named method on a cluster that is cut from it, and so isn't independent of that hybrid's."], "members": [{"member": "amorphous SiO₂ with 4.1 OH per nm²", "note": "It lies at whichever site of one amorphous patch its own search chose, so a difference from another member can be that of their sites.", "r²SCAN+rVV10": 1.2, "CCSD(T) on a cluster": 1.51, "HSE06-D3(BJ)": 1.32, "rev-vdW-DF2": 1.23, "RPBE": 1.43, "ωB97M-V on a cluster": 1.45}, {"member": "α-cristobalite SiO₂(101) with 4.9 single silanols per nm²", "r²SCAN+rVV10": 1.25, "CCSD(T) on a cluster": 1.6, "HSE06-D3(BJ)": 1.35, "rev-vdW-DF2": 1.27, "RPBE": 1.44, "ωB97M-V on a cluster": 1.52}], "agreement": {"margin": 0.03, "all methods but CCSD(T) on a cluster and RPBE and ωB97M-V on a cluster": {"on_each_member's_sign": {"agree": 2, "disagree": 0}, "on_each_pair's_order": {"agree": 0, "disagree": 0, "too_close_to_tell": 1}}, "all methods": {"on_each_member's_sign": {"agree": 2, "disagree": 0}, "on_each_pair's_order": {"agree": 0, "disagree": 0, "too_close_to_tell": 1}}, "HSE06-D3(BJ) against r²SCAN+rVV10": {"on_each_member's_sign": {"agree": 2, "disagree": 0}, "on_each_pair's_order": {"agree": 0, "disagree": 0, "too_close_to_tell": 1}, "mean_difference": 0.11, "mean_absolute_difference_as_percent_of_the_mean_size": 9.0, "mean_absolute_difference_in_changes_between_members_as_percent_of_their_mean_size": 40.0}, "rev-vdW-DF2 against r²SCAN+rVV10": {"on_each_member's_sign": {"agree": 2, "disagree": 0}, "on_each_pair's_order": {"agree": 1, "disagree": 0}, "mean_difference": 0.025, "mean_absolute_difference_as_percent_of_the_mean_size": 2.0, "mean_absolute_difference_in_changes_between_members_as_percent_of_their_mean_size": 20.0}, "CCSD(T) on a cluster against r²SCAN+rVV10": {"on_each_member's_sign": {"agree": 2, "disagree": 0}, "on_each_pair's_order": {"agree": 1, "disagree": 0}, "mean_difference": 0.33, "mean_absolute_difference_as_percent_of_the_mean_size": 26.9, "mean_absolute_difference_in_changes_between_members_as_percent_of_their_mean_size": 80.0}, "RPBE against r²SCAN+rVV10": {"on_each_member's_sign": {"agree": 2, "disagree": 0}, "on_each_pair's_order": {"agree": 0, "disagree": 0, "too_close_to_tell": 1}, "mean_difference": 0.21, "mean_absolute_difference_as_percent_of_the_mean_size": 17.1, "mean_absolute_difference_in_changes_between_members_as_percent_of_their_mean_size": 80.0}, "ωB97M-V on a cluster against r²SCAN+rVV10": {"on_each_member's_sign": {"agree": 2, "disagree": 0}, "on_each_pair's_order": {"agree": 1, "disagree": 0}, "mean_difference": 0.26, "mean_absolute_difference_as_percent_of_the_mean_size": 21.2, "mean_absolute_difference_in_changes_between_members_as_percent_of_their_mean_size": 40.0}}}, {"quantity": "the saddle's energy from the gas, in eV", "methods_and_checks": ["Plane-wave PAW DFT on slabs in VASP 6.6.1, with no zero-point terms. A learned potential proposed the structures, r²SCAN+rVV10 converged them, and any other method is a single point on those. This sort of step missed our check against measurements. Against 4 measured apparent activation energies, of silanes with silica's OH and of water with Al–CH₃, with zero-point terms added, r²SCAN+rVV10 was off by 0.27 eV on average (31% of their mean size), and too low in 2. On the same structures the error was 0.26 eV (30%) in HSE06-D3(BJ), 0.28 eV (33%) in rev-vdW-DF2, 0.48 eV (56%) in RPBE. Of 5 differences over 0.3 eV between those cases, r²SCAN+rVV10 had the right sign in 3, and was off by 0.45 eV (55%) on average. One reference was measured in supercritical CO₂, and one is our slope through two measured rates. No barrier of a metal precursor, or on a nitride, was checked. As a rough test of energies, one molecule's ligand exchanges in r²SCAN+rVV10 released this share of a whole cycle's measured heat, which includes the film's condensation: 72% for Al₂O₃. These checks, and any counts of repeated searches, are from calculations in our DFT code, another code. On our DFT code's structures for 81 cases, VASP's barriers and energies differed from that code's by a mean 0.016 eV in r²SCAN+rVV10 (1.4% of their mean size), by 0.009 eV or less in HSE06-D3(BJ) and RPBE (under 1%), and by 0.031 eV in rev-vdW-DF2 (3%). In the 38 quickest of 64 cases that were repeated whole, r²SCAN+rVV10's values differed by a median 0.013 eV (1%). But three of those searches ended with another path or site, and had values up to fourfold, or 1.5 eV, apart. RPBE has no dispersion term, so can put a state that dispersion binds, as it does a large adsorbed molecule, far too high. The methods' agreement is therefore also counted without it. A value “on a cluster” is a hybrid's on the slab, corrected to the named method on a cluster that is cut from it, and so isn't independent of that hybrid's."], "members": [{"member": "amorphous SiO₂ with 4.1 OH per nm²", "note": "It lies at whichever site of one amorphous patch its own search chose, so a difference from another member can be that of their sites.", "r²SCAN+rVV10": 0.51, "CCSD(T) on a cluster": 0.92, "HSE06-D3(BJ)": 0.69, "rev-vdW-DF2": 0.58, "RPBE": 1.17, "ωB97M-V on a cluster": 0.83}, {"member": "α-cristobalite SiO₂(101) with 4.9 single silanols per nm²", "r²SCAN+rVV10": 0.54, "CCSD(T) on a cluster": 0.98, "HSE06-D3(BJ)": 0.7, "rev-vdW-DF2": 0.62, "RPBE": 1.17, "ωB97M-V on a cluster": 0.86}], "agreement": {"margin": 0.03, "all methods but CCSD(T) on a cluster and RPBE and ωB97M-V on a cluster": {"on_each_member's_sign": {"agree": 2, "disagree": 0}, "on_each_pair's_order": {"agree": 0, "disagree": 0, "too_close_to_tell": 1}}, "all methods": {"on_each_member's_sign": {"agree": 2, "disagree": 0}, "on_each_pair's_order": {"agree": 0, "disagree": 0, "too_close_to_tell": 1}}, "HSE06-D3(BJ) against r²SCAN+rVV10": {"on_each_member's_sign": {"agree": 2, "disagree": 0}, "on_each_pair's_order": {"agree": 0, "disagree": 0, "too_close_to_tell": 1}, "mean_difference": 0.17, "mean_absolute_difference_as_percent_of_the_mean_size": 32.4, "mean_absolute_difference_in_changes_between_members_as_percent_of_their_mean_size": 66.7}, "rev-vdW-DF2 against r²SCAN+rVV10": {"on_each_member's_sign": {"agree": 2, "disagree": 0}, "on_each_pair's_order": {"agree": 0, "disagree": 0, "too_close_to_tell": 1}, "mean_difference": 0.075, "mean_absolute_difference_as_percent_of_the_mean_size": 14.3, "mean_absolute_difference_in_changes_between_members_as_percent_of_their_mean_size": 33.3}, "CCSD(T) on a cluster against r²SCAN+rVV10": {"on_each_member's_sign": {"agree": 2, "disagree": 0}, "on_each_pair's_order": {"agree": 0, "disagree": 0, "too_close_to_tell": 1}, "mean_difference": 0.425, "mean_absolute_difference_as_percent_of_the_mean_size": 81.0, "mean_absolute_difference_in_changes_between_members_as_percent_of_their_mean_size": 100.0}, "RPBE against r²SCAN+rVV10": {"on_each_member's_sign": {"agree": 2, "disagree": 0}, "on_each_pair's_order": {"agree": 0, "disagree": 0, "too_close_to_tell": 1}, "mean_difference": 0.645, "mean_absolute_difference_as_percent_of_the_mean_size": 122.9, "mean_absolute_difference_in_changes_between_members_as_percent_of_their_mean_size": 100.0}, "ωB97M-V on a cluster against r²SCAN+rVV10": {"on_each_member's_sign": {"agree": 2, "disagree": 0}, "on_each_pair's_order": {"agree": 0, "disagree": 0, "too_close_to_tell": 1}, "mean_difference": 0.32, "mean_absolute_difference_as_percent_of_the_mean_size": 61.0, "mean_absolute_difference_in_changes_between_members_as_percent_of_their_mean_size": 0.0}}}, {"quantity": "the adsorption energy, in eV", "methods_and_checks": ["Plane-wave PAW DFT on slabs in VASP 6.6.1, with no zero-point terms. A learned potential proposed the structures, r²SCAN+rVV10 converged them, and any other method is a single point on those. This sort of step missed our check against measurements. Against 4 measured apparent activation energies, of silanes with silica's OH and of water with Al–CH₃, with zero-point terms added, r²SCAN+rVV10 was off by 0.27 eV on average (31% of their mean size), and too low in 2. On the same structures the error was 0.26 eV (30%) in HSE06-D3(BJ), 0.28 eV (33%) in rev-vdW-DF2, 0.48 eV (56%) in RPBE. Of 5 differences over 0.3 eV between those cases, r²SCAN+rVV10 had the right sign in 3, and was off by 0.45 eV (55%) on average. One reference was measured in supercritical CO₂, and one is our slope through two measured rates. No barrier of a metal precursor, or on a nitride, was checked. As a rough test of energies, one molecule's ligand exchanges in r²SCAN+rVV10 released this share of a whole cycle's measured heat, which includes the film's condensation: 72% for Al₂O₃. These checks, and any counts of repeated searches, are from calculations in our DFT code, another code. On our DFT code's structures for 81 cases, VASP's barriers and energies differed from that code's by a mean 0.016 eV in r²SCAN+rVV10 (1.4% of their mean size), by 0.009 eV or less in HSE06-D3(BJ) and RPBE (under 1%), and by 0.031 eV in rev-vdW-DF2 (3%). In the 38 quickest of 64 cases that were repeated whole, r²SCAN+rVV10's values differed by a median 0.013 eV (1%). But three of those searches ended with another path or site, and had values up to fourfold, or 1.5 eV, apart. RPBE has no dispersion term, so can put a state that dispersion binds, as it does a large adsorbed molecule, far too high. The methods' agreement is therefore also counted without it. A value “on a cluster” is a hybrid's on the slab, corrected to the named method on a cluster that is cut from it, and so isn't independent of that hybrid's."], "members": [{"member": "amorphous SiO₂ with 4.1 OH per nm²", "note": "It lies at whichever site of one amorphous patch its own search chose, so a difference from another member can be that of their sites.", "r²SCAN+rVV10": -0.7, "CCSD(T) on a cluster": -0.59, "HSE06-D3(BJ)": -0.63, "rev-vdW-DF2": -0.65, "RPBE": -0.26, "ωB97M-V on a cluster": -0.61}, {"member": "α-cristobalite SiO₂(101) with 4.9 single silanols per nm²", "r²SCAN+rVV10": -0.71, "CCSD(T) on a cluster": -0.63, "HSE06-D3(BJ)": -0.66, "rev-vdW-DF2": -0.65, "RPBE": -0.28, "ωB97M-V on a cluster": -0.65}], "agreement": {"margin": 0.03, "all methods but CCSD(T) on a cluster and RPBE and ωB97M-V on a cluster": {"on_each_member's_sign": {"agree": 2, "disagree": 0}, "on_each_pair's_order": {"agree": 0, "disagree": 0, "too_close_to_tell": 1}}, "all methods": {"on_each_member's_sign": {"agree": 2, "disagree": 0}, "on_each_pair's_order": {"agree": 0, "disagree": 0, "too_close_to_tell": 1}}, "HSE06-D3(BJ) against r²SCAN+rVV10": {"on_each_member's_sign": {"agree": 2, "disagree": 0}, "on_each_pair's_order": {"agree": 0, "disagree": 0, "too_close_to_tell": 1}, "mean_difference": 0.06, "mean_absolute_difference_as_percent_of_the_mean_size": 8.5, "mean_absolute_difference_in_changes_between_members_as_percent_of_their_mean_size": null}, "rev-vdW-DF2 against r²SCAN+rVV10": {"on_each_member's_sign": {"agree": 2, "disagree": 0}, "on_each_pair's_order": {"agree": 0, "disagree": 0, "too_close_to_tell": 1}, "mean_difference": 0.055, "mean_absolute_difference_as_percent_of_the_mean_size": 7.8, "mean_absolute_difference_in_changes_between_members_as_percent_of_their_mean_size": null}, "CCSD(T) on a cluster against r²SCAN+rVV10": {"on_each_member's_sign": {"agree": 2, "disagree": 0}, "on_each_pair's_order": {"agree": 0, "disagree": 0, "too_close_to_tell": 1}, "mean_difference": 0.095, "mean_absolute_difference_as_percent_of_the_mean_size": 13.5, "mean_absolute_difference_in_changes_between_members_as_percent_of_their_mean_size": null}, "RPBE against r²SCAN+rVV10": {"on_each_member's_sign": {"agree": 2, "disagree": 0}, "on_each_pair's_order": {"agree": 0, "disagree": 0, "too_close_to_tell": 1}, "mean_difference": 0.435, "mean_absolute_difference_as_percent_of_the_mean_size": 61.7, "mean_absolute_difference_in_changes_between_members_as_percent_of_their_mean_size": null}, "ωB97M-V on a cluster against r²SCAN+rVV10": {"on_each_member's_sign": {"agree": 2, "disagree": 0}, "on_each_pair's_order": {"agree": 0, "disagree": 0, "too_close_to_tell": 1}, "mean_difference": 0.075, "mean_absolute_difference_as_percent_of_the_mean_size": 10.6, "mean_absolute_difference_in_changes_between_members_as_percent_of_their_mean_size": null}}}, {"quantity": "the reaction energy, in eV", "methods_and_checks": ["Plane-wave PAW DFT on slabs in VASP 6.6.1, with no zero-point terms. A learned potential proposed the structures, r²SCAN+rVV10 converged them, and any other method is a single point on those. This sort of step missed our check against measurements. Against 4 measured apparent activation energies, of silanes with silica's OH and of water with Al–CH₃, with zero-point terms added, r²SCAN+rVV10 was off by 0.27 eV on average (31% of their mean size), and too low in 2. On the same structures the error was 0.26 eV (30%) in HSE06-D3(BJ), 0.28 eV (33%) in rev-vdW-DF2, 0.48 eV (56%) in RPBE. Of 5 differences over 0.3 eV between those cases, r²SCAN+rVV10 had the right sign in 3, and was off by 0.45 eV (55%) on average. One reference was measured in supercritical CO₂, and one is our slope through two measured rates. No barrier of a metal precursor, or on a nitride, was checked. As a rough test of energies, one molecule's ligand exchanges in r²SCAN+rVV10 released this share of a whole cycle's measured heat, which includes the film's condensation: 72% for Al₂O₃. These checks, and any counts of repeated searches, are from calculations in our DFT code, another code. On our DFT code's structures for 81 cases, VASP's barriers and energies differed from that code's by a mean 0.016 eV in r²SCAN+rVV10 (1.4% of their mean size), by 0.009 eV or less in HSE06-D3(BJ) and RPBE (under 1%), and by 0.031 eV in rev-vdW-DF2 (3%). In the 38 quickest of 64 cases that were repeated whole, r²SCAN+rVV10's values differed by a median 0.013 eV (1%). But three of those searches ended with another path or site, and had values up to fourfold, or 1.5 eV, apart. RPBE has no dispersion term, so can put a state that dispersion binds, as it does a large adsorbed molecule, far too high. The methods' agreement is therefore also counted without it. A value “on a cluster” is a hybrid's on the slab, corrected to the named method on a cluster that is cut from it, and so isn't independent of that hybrid's."], "members": [{"member": "amorphous SiO₂ with 4.1 OH per nm²", "note": "In RPBE another of its products lies lower. It lies at whichever site of one amorphous patch its own search chose, so a difference from another member can be that of their sites.", "r²SCAN+rVV10": -1.37, "HSE06-D3(BJ)": -1.21, "rev-vdW-DF2": -1.29, "RPBE": -0.97}, {"member": "α-cristobalite SiO₂(101) with 4.9 single silanols per nm²", "r²SCAN+rVV10": -1.46, "CCSD(T) on a cluster": -1.35, "HSE06-D3(BJ)": -1.29, "rev-vdW-DF2": -1.35, "RPBE": -1.06, "ωB97M-V on a cluster": -1.37}], "agreement": {"margin": 0.03, "all methods but RPBE and CCSD(T) on a cluster and ωB97M-V on a cluster": {"on_each_member's_sign": {"agree": 2, "disagree": 0}, "on_each_pair's_order": {"agree": 1, "disagree": 0}}, "all methods": {"on_each_member's_sign": {"agree": 2, "disagree": 0}, "on_each_pair's_order": {"agree": 1, "disagree": 0}}, "HSE06-D3(BJ) against r²SCAN+rVV10": {"on_each_member's_sign": {"agree": 2, "disagree": 0}, "on_each_pair's_order": {"agree": 1, "disagree": 0}, "mean_difference": 0.165, "mean_absolute_difference_as_percent_of_the_mean_size": 11.7, "mean_absolute_difference_in_changes_between_members_as_percent_of_their_mean_size": 11.1}, "rev-vdW-DF2 against r²SCAN+rVV10": {"on_each_member's_sign": {"agree": 2, "disagree": 0}, "on_each_pair's_order": {"agree": 1, "disagree": 0}, "mean_difference": 0.095, "mean_absolute_difference_as_percent_of_the_mean_size": 6.7, "mean_absolute_difference_in_changes_between_members_as_percent_of_their_mean_size": 33.3}, "RPBE against r²SCAN+rVV10": {"on_each_member's_sign": {"agree": 2, "disagree": 0}, "on_each_pair's_order": {"agree": 1, "disagree": 0}, "mean_difference": 0.4, "mean_absolute_difference_as_percent_of_the_mean_size": 28.3, "mean_absolute_difference_in_changes_between_members_as_percent_of_their_mean_size": 0.0}}}]}